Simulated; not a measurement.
{"formula": "Fe2Te", "space_group": "P-3m1", "property": "magnetic moments under pressure", "method": {"name": "r²SCAN+rVV10, from cells of slightly less and more volume with the shape and atoms relaxed, at 0 K", "program": "dft", "known_error": "In our tests of r²SCAN on three strongly magnetic metals, the net moment's fall with pressure was within 12% of the measured one in two of them, but three times too small in YFe₂, and in 29 crystals whose d ln m/d ln V was 1 or more, another meta-GGA found no magnetic order in half, and typically differed by a factor of two in the rest."}, "notes": ["Its molecules, chains or layers are only weakly bound to one another, so the modulus, and any slope per GPa, is rough.", "The values leave out spin–orbit coupling.", "The remaining notes are on the crystal's structure and ground state.", "r²SCAN+rVV10 can give a metal moments that are too large, or that the real one lacks, and can choose the wrong order.", "r²SCAN puts the magnetic metals Cr, Fe and Co too low in energy beside many of their compounds, so this crystal's energy above the hull may be too high."], "caution": "The crystal's structure or ground state is in some doubt; see the notes after the results.", "values": {"log_moment_slope_with_log_volume": 0.22, "hydrostatic_bulk_modulus_GPa": 37.0}, "structure": {"cell": {"a": 4.186, "c": 7.518}, "sites": [["Fe", "2c", 0, 0, 0.1526], ["Fe", "2d", "1/3", "2/3", 0.0716], ["Te", "2d", "1/3", "2/3", 0.7066]], "relaxed_in": "r²SCAN+rVV10", "starting_structure": "a calculated one from the Alexandria database"}, "ground_state": {"method": "r²SCAN+rVV10", "program": "dft", "energy_above_hull_meV_per_atom": 67, "magnetic_order": "ferromagnetic", "kind_of_order_is_decided_in_this_method": false}, "notes_on_the_results": {"notes": ["With 2% less and more volume (steps of 0.02 in ln V), and the shape and atoms relaxed, in the same magnetic order, the pressure changes by +0.82 and −0.66 GPa, which is a bulk modulus of 37.0 GPa. Each 1% of volume changes a by 0.14% and c by 0.71%.", "The integral of the spin density's size, which is 2.06 μB per atom, changes by −0.41% when squeezed and by +0.46% when stretched, so d ln m/d ln V is 0.22. The net moment changes by −0.020 and +0.024 μB per formula unit.", "The remaining notes are on the crystal's structure and ground state.", "The magnetic order is undecided, since the lowest states are too close to rank with confidence."]}, "run_times": {"this_property": ["r²SCAN+rVV10 relaxation in a fixed cell, 5 runs (6 atoms, 972 k-points, spin-polarised): from 11 s (2 steps) to 50 s (4 steps) on 16 vCPUs (Intel Xeon), summing to 2.1 min."]}}